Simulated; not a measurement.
{"formula": "C8H40N4O16P4", "space_group": "P2_1/c", "property": "electric field gradients and quadrupole couplings", "method": {"name": "r²SCAN+rVV10", "program": "dft", "known_error": "In our tests on 74 crystals, 83 quadrupole couplings of various elements lay typically 10% from the measured ones, and within 25% four times in five, though small ones can be far off."}, "notes": ["The gradients are for atoms at rest. Vzz is the tensor's principal value of largest size. A coupling is the size of eQVzz/h, for the isotope's tabulated quadrupole moment Q (Stone, IAEA, INDC(NDS)-0833, 2021). A site's number counts its element's sites in the structure's order.", "Our tests had no ²H, and no ¹⁴N in a molecule. Where water or a CH₃, NH₃ or NH₄ group turns, a measured coupling is an average, and can be far smaller.", "The remaining notes are on the crystal's structure and ground state.", "The gap in r²SCAN+rVV10 is typically 20 to 30% too narrow, by our tests."], "caution": "Some of these results are doubtful; see the notes after them.", "structure": {"cell": {"a": 6.754, "b": 9.06, "c": 9.445, "beta": 92.67}, "sites": [["C", "4e", 0.2064, 0.1433, 0.7468], ["C", "4e", 0.273, 0.1118, 0.355], ["H", "2a", 0, 0, 0], ["H", "2b", 0.5, 0, 0], ["H", "4e", 0.0499, 0.1484, 0.7689], ["H", "4e", 0.1216, 0.1115, 0.3903], ["H", "4e", 0.1907, 0.157, 0.1472], ["H", "4e", 0.2269, 0.079, 0.6513], ["H", "4e", 0.2607, 0.7048, 0.1865], ["H", "4e", 0.29, 0.0939, 0.8355], ["H", "4e", 0.3194, 0.0002, 0.3294], ["H", "4e", 0.3737, 0.1584, 0.4365], ["H", "4e", 0.4252, 0.2091, 0.1929], ["P", "4e", 0.2449, 0.6803, 0.4806], ["O", "4e", 0.0328, 0.6193, 0.4524], ["O", "4e", 0.231, 0.6827, 0.0829], ["O", "4e", 0.3313, 0.7336, 0.3448], ["O", "4e", 0.3716, 0.5623, 0.5593], ["N", "4e", 0.2801, 0.2048, 0.2262]], "relaxed_in": "r²SCAN+rVV10", "starting_structure": "a calculated one from the Materials Project"}, "values": {"sites": {"C1": {"Vzz_1e21_V_per_m2": 3.71, "asymmetry": 0.04}, "C2": {"Vzz_1e21_V_per_m2": 3.88, "asymmetry": 0.15}, "H1": {"Vzz_1e21_V_per_m2": 0.53, "asymmetry": 0.63, "isotope": "2H", "quadrupole_coupling_size_MHz": 0.037, "highest_NQR_line_MHz": 0.033}, "H2": {"Vzz_1e21_V_per_m2": 0.52, "asymmetry": 0.45, "isotope": "2H", "quadrupole_coupling_size_MHz": 0.036, "highest_NQR_line_MHz": 0.031}, "H3": {"Vzz_1e21_V_per_m2": 2.78, "asymmetry": 0.08, "isotope": "2H", "quadrupole_coupling_size_MHz": 0.192, "highest_NQR_line_MHz": 0.148}, "H4": {"Vzz_1e21_V_per_m2": 2.68, "asymmetry": 0.08, "isotope": "2H", "quadrupole_coupling_size_MHz": 0.185, "highest_NQR_line_MHz": 0.143}, "H5": {"Vzz_1e21_V_per_m2": 2.65, "asymmetry": 0.06, "isotope": "2H", "quadrupole_coupling_size_MHz": 0.183, "highest_NQR_line_MHz": 0.14}, "H6": {"Vzz_1e21_V_per_m2": 2.75, "asymmetry": 0.08, "isotope": "2H", "quadrupole_coupling_size_MHz": 0.19, "highest_NQR_line_MHz": 0.146}, "H7": {"Vzz_1e21_V_per_m2": 2.42, "asymmetry": 0.1, "isotope": "2H", "quadrupole_coupling_size_MHz": 0.167, "highest_NQR_line_MHz": 0.13}, "H8": {"Vzz_1e21_V_per_m2": 2.79, "asymmetry": 0.09, "isotope": "2H", "quadrupole_coupling_size_MHz": 0.193, "highest_NQR_line_MHz": 0.149}, "H9": {"Vzz_1e21_V_per_m2": 2.66, "asymmetry": 0.06, "isotope": "2H", "quadrupole_coupling_size_MHz": 0.183, "highest_NQR_line_MHz": 0.14}, "H10": {"Vzz_1e21_V_per_m2": 2.77, "asymmetry": 0.09, "isotope": "2H", "quadrupole_coupling_size_MHz": 0.192, "highest_NQR_line_MHz": 0.148}, "H11": {"Vzz_1e21_V_per_m2": 2.26, "asymmetry": 0.04, "isotope": "2H", "quadrupole_coupling_size_MHz": 0.156, "highest_NQR_line_MHz": 0.118}, "P": {"Vzz_1e21_V_per_m2": -2.2, "asymmetry": 0.81}, "O1": {"Vzz_1e21_V_per_m2": 9.38, "asymmetry": 0.64, "isotope": "17O", "quadrupole_coupling_size_MHz": 5.8, "highest_NQR_line_MHz": 1.63}, "O2": {"Vzz_1e21_V_per_m2": 11.6, "asymmetry": 0.76, "isotope": "17O", "quadrupole_coupling_size_MHz": 7.2, "highest_NQR_line_MHz": 1.98}, "O3": {"Vzz_1e21_V_per_m2": 8.35, "asymmetry": 0.21, "isotope": "17O", "quadrupole_coupling_size_MHz": 5.17, "highest_NQR_line_MHz": 1.54}, "O4": {"Vzz_1e21_V_per_m2": 9.43, "asymmetry": 0.48, "isotope": "17O", "quadrupole_coupling_size_MHz": 5.84, "highest_NQR_line_MHz": 1.68}, "N": {"Vzz_1e21_V_per_m2": 2.83, "asymmetry": 0.94, "Vzz_axis": "at 89° to the line to its nearest atom, an H", "isotope": "14N", "quadrupole_coupling_size_MHz": 1.4, "highest_NQR_line_MHz": 1.38}}}, "ground_state": {"method": "r²SCAN+rVV10", "program": "dft", "energy_above_hull_meV_per_atom": 60, "magnetic_order": "none"}, "notes_on_the_results": {"notes": ["By Löwdin's projections, N's p orbital along the axis of Vzz holds 1.21 electrons, and the two across it 1.37 each on average. These counts move charge from anions to cations, so they compare only between sites with like neighbours, and to about 0.03 electron. In our tests an imbalance of under 0.2 electron followed the gradient poorly.", "Where the asymmetry is near 1, Vzz's sign and axis say little."]}, "run_times": {"this_property": ["r²SCAN+rVV10 single point with electric field gradients (72 atoms, 72 k-points): 22 s on 16 vCPUs (AMD EPYC).", "r²SCAN+rVV10 single point (72 atoms, 72 k-points): 33 s on 16 vCPUs (AMD EPYC).", "Together these used 15 vCPU-minutes."]}}